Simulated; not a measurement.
{"formula": "WSe2", "space_group": "P6_3mc", "property": "electronic permittivity and Born charges", "method": {"name": "HSE06 perturbation theory, with the ions held, on the structure from r²SCAN+rVV10", "program": "dft", "known_error": "In our tests of HSE06 on 19 crystals without moments, the electronic permittivity was typically 2% from the measured one, and at worst 35% too low."}, "notes": ["Those differ slightly, which adds to the error of any difference between the runs, and can by itself fail a check.", "The indices and the reflectance, at normal incidence, hold well below the gap and above the vibrations, and the polarisability is by Clausius and Mossotti's relation. A single permittivity is a mean over directions, and the single index and the reflectance follow from the mean electronic permittivity. The principal indices are listed lowest first, and the birefringence is their spread.", "Tensors have x along a and y in the plane of a and b, and a Born tensor is that of the atom at its site's listed position, with a row for each direction of the field. An element's sites are numbered in the structure's order.", "The structure's stability wasn't tested in HSE06.", "The values leave out spin–orbit coupling.", "The remaining notes are on the crystal's structure and ground state.", "The gap in r²SCAN+rVV10 is typically 20 to 30% too narrow, by our tests."], "caution": "Some of these results are doubtful; see the notes after them.", "values": {"electronic_permittivity": 11.2, "refractive_index": 3.35, "principal_refractive_indices": [2.422, 3.728, 3.728], "birefringence": 1.305, "reflectance_below_the_gap": 0.292, "electronic_polarisability_Å3_per_formula_unit": 11.6, "electronic_permittivity_tensor": [[13.9, 0, 0], [0, 13.9, 0], [0, 0, 5.87]], "born_charges_e": [{"site": "W1", "mean": -1.0, "tensor": [[-1.22, 0, 0], [0, -1.22, 0], [0, 0, -0.57]]}, {"site": "W2", "mean": -0.97, "tensor": [[-1.2, 0, 0], [0, -1.2, 0], [0, 0, -0.52]]}, {"site": "Se1", "mean": 0.5, "tensor": [[0.61, 0, 0], [0, 0.61, 0], [0, 0, 0.27]]}, {"site": "Se2", "mean": 0.49, "tensor": [[0.6, 0, 0], [0, 0.6, 0], [0, 0, 0.26]]}, {"site": "Se3", "mean": 0.49, "tensor": [[0.6, 0, 0], [0, 0.6, 0], [0, 0, 0.25]]}, {"site": "Se4", "mean": 0.51, "tensor": [[0.61, 0, 0], [0, 0.61, 0], [0, 0, 0.3]]}]}, "measured": ["Measured on WSe2 (P63/mmc): refractive index 4.5.", "Measured on WSe2 (P63/mmc): refractive index 4.5 (at 589 nm, only one index listed).", "Measured on WSe2 (layered, uniaxial, P63/mmc): size of the birefringence 1.34 (at 1550 nm, optically negative, spectroscopic ellipsometry)."], "structure": {"cell": {"a": 3.303, "c": 26.5}, "sites": [["W", "2b", "1/3", "2/3", 0], ["W", "2b", "1/3", "2/3", 0.2517], ["Se", "2a", 0, 0, 0.0628], ["Se", "2a", 0, 0, 0.4372], ["Se", "2b", "1/3", "2/3", 0.6889], ["Se", "2b", "1/3", "2/3", 0.8145]], "relaxed_in": "r²SCAN+rVV10", "starting_structure": "a calculated one from the Open Quantum Materials Database"}, "ground_state": {"method": "r²SCAN+rVV10", "program": "dft", "energy_above_hull_meV_per_atom": 5, "magnetic_order": "none"}, "notes_on_the_results": {"notes": ["The field's k-mesh was a little too coarse. So HSE06's response is corrected by two thirds of the change that r²SCAN shows from that mesh to a converged one, since HSE06's electronic permittivity changed by about that share in our tests. Uncorrected, the mean electronic permittivity is 10.94.", "Where the gap without exact exchange is narrow or closed, as it is here, HSE06's electronic permittivity can be far off.", "The remaining notes are on the crystal's structure and ground state.", "The crystal lies 5 meV per atom above another structure of this formula, a measured one (COD 9012193) in space group P6_3/mmc."]}, "run_times": {"this_property": ["HSE06 single point (12 atoms, 27 k-points): 10 s on 16 vCPUs (AMD EPYC).", "HSE06 DFPT permittivity and Born charges with their ground state (12 atoms, 27 k-points): 9.4 min on 16 vCPUs (Intel Xeon).", "r²SCAN DFPT permittivity and Born charges with their ground state (12 atoms, 27 k-points): 4.0 min on 4 vCPUs (Intel Xeon).", "r²SCAN DFPT permittivity and Born charges with their ground state (12 atoms, 64 k-points, 242-point k-mesh for the density and further k-points of its own for the field's response): 61 s on 16 vCPUs (AMD EPYC).", "Together these used 3.1 vCPU-hours."]}}